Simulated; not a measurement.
{"material": "Sb(0001) on GeO₂(101) (rutile structure)", "family": "metal films on oxides and halides", "design": {"metal": "Sb(0001)", "substrate": "r-GeO2(101)"}, "interface": "Sb(0001) on GeO₂(101) (rutile structure)", "metal_structure": "α-arsenic", "model": "A clean film on a clean face, at 0 K. It is strained to a common cell with at least six of its atoms to a layer, and never to a smaller one or a multiple of that, even where the two lattices match, so it usually meets the face at many different sites. The work of adhesion is the work to part them, or twice the metal's surface energy if that is less. The contact angle follows from it by the Young–Dupré equation.", "method": "r²SCAN+rVV10 with PAW at 450 eV, in the DFT code. The learned potential PET-MAD searched for the face's reconstruction and the film's placing, and DFT relaxed the lowest that it found, with the ceramic's lower half held and the film's outer layers rigid. There is no dipole correction. Each material's crystal and surface energy, and an insulator's band edges, were calculated once beforehand, and aren't among this design's timed runs.", "check_against_measurements": {"summary": "The work of adhesion was compared with published wetting, mostly read at second hand (Harding 1970, Ogino 1973, Li 1992, Gladkikh 2015, and others). Nearly all is of liquid drops, whose works were divided by 0.78, the median ratio of the liquids' measured tensions to the calculated surface energies. On 46 pairs, changes were 0.73 J/m² off, against 0.84 for predicting none, but changes of substrate alone were no better than predicting none, and Fe, Co and Ni on silica came out about 1 J/m² too low. So the least change is supported only for a change of metal. A single contact angle, fitted to all pairs, does better, at 0.60. Pairs that reacted in the laboratory were left out, though some are allowed here, such as Ti on MgO. The angle was not scored, and the height and the barrier are unchecked. Three pairs that were found later, on Y₂O₃ and BaTiO₃, were missed by 0.4 to 0.6 J/m², and leave those figures nearly as they are. Only 16 of the listed crystals were compared, so the rest are unchecked, as are films of Sb, Bi and compounds.", "properties": {"work of adhesion": {"bar": "missed, with an error in a change of 0.73 J/m² where at most 0.45 was allowed, and 73% of signs right where 80% were needed", "least_change_taken_as_resolved": "0.8 J/m²"}}, "failed": {"a work of adhesion's change between two substrates": "an error in a change of 0.68 J/m², against a bar of 0.45 and 0.60 for predicting no change"}}, "known_limit": "The work to part is the strained film's, while the metal's surface energy is the unstrained one. The contact angle, the cap on the work of adhesion and any interface energy therefore mix the two, and may be biased where the strain changes the film's area by over 5%, as it does in this cell. The size of that bias wasn't calculated.", "warnings": ["A barrier below about 1 eV may be no barrier at all, since r²SCAN's Fermi level stops near its own conduction edge, which lies up to 0.8 eV below HSE06's."], "work_of_adhesion_J_per_m2": 0.4, "work_to_part_J_per_m2": 0.4, "work_to_part_before_sides_relax_J_per_m2": 0.45, "work_to_part_by_PET_MAD_J_per_m2": 0.21, "given_back_as_sides_relax_J_per_m2": {"film": 0.01, "ceramic": 0.04}, "contact_angle_degrees": 71, "metal_surface_energy_J_per_m2": 0.3, "ceramic_surface_energy_mean_of_both_faces_J_per_m2": 2.03, "first_layer_above_highest_ceramic_atom_angstrom": 2.85, "first_layer_to_nearest_ceramic_atom": {"Sb–O": {"least_angstrom": 3.11, "mean_angstrom": 3.19, "film_atoms": 6, "film_atoms_near_the_least": 6, "near_means_within_angstrom": 0.35}, "Sb–Ge": {"least_angstrom": 3.7, "mean_angstrom": 3.97, "film_atoms": 6, "film_atoms_near_the_least": 4, "near_means_within_angstrom": 0.35}}, "in_the_top_angstrom_of_a_cell_of_the_bare_face": "2 O and 2 Ge", "area_angstrom2": 92.4, "film_principal_strains": [0.0161, -0.0661], "angle_as_laid_between_film_shortest_in_plane_bond_and_face_shortest_repeat_degrees": 0.0, "k_mesh": [6, 1, 1], "electron_barrier_with_HSE06_edges_eV": 0.41, "ceramic_HSE06_gap_on_its_mesh_eV": 3.82, "barrier_range_over_the_middle_atoms_eV": 0.35, "barrier_definition": "The bulk's HSE06 conduction edge, lined up on the electrostatic potential at the slab's middle atoms, less the slab's r²SCAN+rVV10 Fermi level. The range is the span of those atoms' line-ups. That span is between single sites of a thin, relaxed slab, and isn't the mean's error. In 173 test designs the innermost atoms alone moved the mean by at most about 0.25 eV.", "bulk_HSE06_and_r2SCAN_edges_seconds_on_16_CPUs": 10, "crystals": ["Sb is indexed in R-3m, with a = 4.328 Å, c = 11.344 Å, as DFT relaxed it. It started from the Crystallography Open Database's entry 9009655, which PET-MAD relaxed first."], "structure_relaxed_by_PET_MAD": {"cell_angstrom": [[0.0, 4.398, 0.0], [-21.002, 0.0, 0.0], [0.0, 0.0, 32.22]], "elements": ["O", "O", "O", "O", "O", "O", "O", "O", "Ge", "Ge", "Ge", "Ge", "Ge", "Ge", "Ge", "Ge", "O", "O", "O", "O", "O", "O", "O", "O", "O", "O", "O", "O", "O", "O", "O", "O", "Ge", "Ge", "Ge", "Ge", "Ge", "Ge", "Ge", "Ge", "O", "O", "O", "O", "O", "O", "O", "O", "O", "O", "O", "O", "O", "O", "O", "O", "Ge", "Ge", "Ge", "Ge", "Ge", "Ge", "Ge", "Ge", "O", "O", "O", "O", "O", "O", "O", "O", "O", "O", "O", "O", "O", "O", "O", "O", "Ge", "Ge", "Ge", "Ge", "Ge", "Ge", "Ge", "Ge", "O", "O", "O", "O", "O", "O", "O", "O", "Sb", "Sb", "Sb", "Sb", "Sb", "Sb", "Sb", "Sb", "Sb", "Sb", "Sb", "Sb", "Sb", "Sb", "Sb", "Sb", "Sb", "Sb", "Sb", "Sb", "Sb", "Sb", "Sb", "Sb", "Sb", "Sb", "Sb", "Sb", "Sb", "Sb", "Sb", "Sb", "Sb", "Sb", "Sb", "Sb"], "positions_angstrom": [[-4.482, 2.945, 5.5], [-9.733, 2.945, 5.5], [-14.983, 2.945, 5.5], [-20.234, 2.945, 5.5], [-1.856, 3.654, 5.5], [-7.107, 3.654, 5.5], [-12.358, 3.654, 5.5], [-17.608, 3.654, 5.5], [-0.709, 2.539, 6.359], [-5.96, 2.539, 6.359], [-11.21, 2.539, 6.359], [-16.461, 2.539, 6.359], [-3.334, 4.059, 6.359], [-8.584, 4.059, 6.359], [-13.835, 4.059, 6.359], [-19.086, 4.059, 6.359], [-1.984, 1.41, 7.022], [-7.234, 1.41, 7.022], [-12.485, 1.41, 7.022], [-17.735, 1.41, 7.022], [-4.609, 0.791, 7.022], [-9.86, 0.791, 7.022], [-15.11, 0.791, 7.022], [-20.361, 0.791, 7.022], [-0.589, 3.101, 8.082], [-5.839, 3.101, 8.082], [-11.09, 3.101, 8.082], [-16.34, 3.101, 8.082], [-3.214, 3.497, 8.081], [-8.464, 3.497, 8.081], [-13.715, 3.497, 8.081], [-18.966, 3.497, 8.081], [-2.072, 2.142, 8.756], [-7.322, 2.142, 8.756], [-12.573, 2.142, 8.756], [-17.823, 2.142, 8.756], [-4.697, 0.057, 8.756], [-9.948, 0.057, 8.756], [-15.198, 0.057, 8.756], [-20.449, 0.057, 8.756], [-3.576, 1.344, 9.501], [-8.826, 1.344, 9.501], [-14.077, 1.344, 9.501], [-19.327, 1.344, 9.501], [-0.95, 0.854, 9.501], [-6.201, 0.854, 9.501], [-11.452, 0.854, 9.501], [-16.702, 0.854, 9.501], [-2.141, 3.046, 10.448], [-7.391, 3.049, 10.443], [-12.643, 3.047, 10.445], [-17.891, 3.045, 10.448], [-4.765, 3.55, 10.447], [-10.016, 3.55, 10.443], [-15.267, 3.552, 10.448], [-20.516, 3.553, 10.449], [-3.647, 2.253, 11.178], [-8.893, 2.255, 11.17], [-14.147, 2.254, 11.172], [-19.399, 2.252, 11.172], [-1.024, 4.346, 11.175], [-6.269, 4.344, 11.175], [-11.52, 4.344, 11.169], [-16.773, 4.345, 11.174], [-2.519, 0.878, 11.863], [-7.768, 0.879, 11.854], [-13.022, 0.875, 11.852], [-18.27, 0.874, 11.859], [-5.143, 1.323, 11.864], [-10.395, 1.326, 11.847], [-15.645, 1.327, 11.86], [-20.895, 1.327, 11.857], [-1.106, 3.568, 12.927], [-6.366, 3.555, 12.922], [-11.612, 3.556, 12.918], [-16.857, 3.562, 12.93], [-3.737, 3.041, 12.927], [-8.99, 3.047, 12.918], [-14.235, 3.042, 12.926], [-19.48, 3.031, 12.93], [-5.212, 1.966, 13.555], [-10.468, 1.975, 13.53], [-15.713, 1.969, 13.55], [-20.96, 1.971, 13.545], [-2.586, 0.232, 13.552], [-7.842, 0.231, 13.539], [-13.093, 0.229, 13.538], [-18.336, 0.229, 13.547], [-1.402, 1.387, 14.414], [-6.663, 1.362, 14.417], [-11.91, 1.365, 14.398], [-17.16, 1.375, 14.422], [-4.027, 0.83, 14.426], [-9.292, 0.838, 14.396], [-14.53, 0.834, 14.418], [-19.786, 0.812, 14.412], [-22.904, 4.394, 17.259], [-40.379, 6.624, 17.246], [-29.871, 4.396, 17.349], [-26.381, 6.608, 17.329], [-36.901, 4.415, 17.293], [-33.407, 6.621, 17.333], [-21.772, 6.595, 18.798], [-39.305, 4.426, 18.832], [-28.768, 6.594, 18.907], [-25.258, 4.407, 18.872], [-35.812, 6.615, 18.869], [-32.289, 4.42, 18.885], [-24.287, 6.612, 21.428], [-20.787, 4.414, 21.428], [-31.288, 6.612, 21.428], [-27.787, 4.414, 21.428], [-38.288, 6.612, 21.428], [-34.788, 4.414, 21.428], [-23.12, 4.414, 22.938], [-40.622, 6.612, 22.938], [-30.121, 4.414, 22.938], [-26.62, 6.612, 22.938], [-37.122, 4.414, 22.938], [-33.621, 6.612, 22.938], [-21.953, 6.612, 25.21], [-39.455, 4.414, 25.21], [-28.954, 6.612, 25.21], [-25.454, 4.414, 25.21], [-35.955, 6.612, 25.21], [-32.455, 4.414, 25.21], [-24.287, 6.612, 26.72], [-20.787, 4.414, 26.72], [-31.288, 6.612, 26.72], [-27.787, 4.414, 26.72], [-38.288, 6.612, 26.72], [-34.788, 4.414, 26.72]]}, "structure_relaxed_by_DFT": {"cell_angstrom": [[0.0, 4.398, 0.0], [-21.002, 0.0, 0.0], [0.0, 0.0, 32.22]], "elements": ["O", "O", "O", "O", "O", "O", "O", "O", "Ge", "Ge", "Ge", "Ge", "Ge", "Ge", "Ge", "Ge", "O", "O", "O", "O", "O", "O", "O", "O", "O", "O", "O", "O", "O", "O", "O", "O", "Ge", "Ge", "Ge", "Ge", "Ge", "Ge", "Ge", "Ge", "O", "O", "O", "O", "O", "O", "O", "O", "O", "O", "O", "O", "O", "O", "O", "O", "Ge", "Ge", "Ge", "Ge", "Ge", "Ge", "Ge", "Ge", "O", "O", "O", "O", "O", "O", "O", "O", "O", "O", "O", "O", "O", "O", "O", "O", "Ge", "Ge", "Ge", "Ge", "Ge", "Ge", "Ge", "Ge", "O", "O", "O", "O", "O", "O", "O", "O", "Sb", "Sb", "Sb", "Sb", "Sb", "Sb", "Sb", "Sb", "Sb", "Sb", "Sb", "Sb", "Sb", "Sb", "Sb", "Sb", "Sb", "Sb", "Sb", "Sb", "Sb", "Sb", "Sb", "Sb", "Sb", "Sb", "Sb", "Sb", "Sb", "Sb", "Sb", "Sb", "Sb", "Sb", "Sb", "Sb"], "positions_angstrom": [[-4.482, 2.945, 5.5], [-9.733, 2.945, 5.5], [-14.983, 2.945, 5.5], [-20.234, 2.945, 5.5], [-1.856, 3.654, 5.5], [-7.107, 3.654, 5.5], [-12.358, 3.654, 5.5], [-17.608, 3.654, 5.5], [-0.709, 2.539, 6.359], [-5.96, 2.539, 6.359], [-11.21, 2.539, 6.359], [-16.461, 2.539, 6.359], [-3.334, 4.059, 6.359], [-8.584, 4.059, 6.359], [-13.835, 4.059, 6.359], [-19.086, 4.059, 6.359], [-1.984, 1.41, 7.022], [-7.234, 1.41, 7.022], [-12.485, 1.41, 7.022], [-17.735, 1.41, 7.022], [-4.609, 0.791, 7.022], [-9.86, 0.791, 7.022], [-15.11, 0.791, 7.022], [-20.361, 0.791, 7.022], [-0.589, 3.101, 8.082], [-5.839, 3.101, 8.082], [-11.09, 3.101, 8.082], [-16.34, 3.101, 8.082], [-3.214, 3.497, 8.081], [-8.464, 3.497, 8.081], [-13.715, 3.497, 8.081], [-18.966, 3.497, 8.081], [-2.072, 2.142, 8.756], [-7.322, 2.142, 8.756], [-12.573, 2.142, 8.756], [-17.823, 2.142, 8.756], [-4.697, 0.057, 8.756], [-9.948, 0.057, 8.756], [-15.198, 0.057, 8.756], [-20.449, 0.057, 8.756], [-3.576, 1.344, 9.501], [-8.826, 1.344, 9.501], [-14.077, 1.344, 9.501], [-19.327, 1.344, 9.501], [-0.95, 0.854, 9.501], [-6.201, 0.854, 9.501], [-11.452, 0.854, 9.501], [-16.702, 0.854, 9.501], [-2.138, 3.048, 10.441], [-7.388, 3.051, 10.436], [-12.641, 3.048, 10.437], [-17.888, 3.046, 10.44], [-4.763, 3.547, 10.44], [-10.014, 3.546, 10.434], [-15.264, 3.549, 10.44], [-20.514, 3.55, 10.44], [-3.643, 2.252, 11.192], [-8.888, 2.254, 11.181], [-14.143, 2.252, 11.183], [-19.396, 2.251, 11.181], [-1.021, 4.345, 11.186], [-6.264, 4.343, 11.189], [-11.516, 4.342, 11.179], [-16.769, 4.344, 11.184], [-2.522, 0.873, 11.864], [-7.771, 0.874, 11.854], [-13.025, 0.869, 11.851], [-18.272, 0.868, 11.857], [-5.146, 1.323, 11.867], [-10.398, 1.326, 11.844], [-15.648, 1.328, 11.86], [-20.898, 1.329, 11.853], [-1.104, 3.558, 12.924], [-6.369, 3.538, 12.923], [-11.616, 3.536, 12.913], [-16.86, 3.548, 12.928], [-3.737, 3.05, 12.927], [-8.994, 3.06, 12.912], [-14.239, 3.054, 12.923], [-19.481, 3.037, 12.923], [-5.259, 1.982, 13.563], [-10.524, 1.991, 13.526], [-15.767, 1.987, 13.551], [-21.003, 1.988, 13.543], [-2.627, 0.213, 13.56], [-7.893, 0.21, 13.541], [-13.148, 0.204, 13.537], [-18.384, 0.208, 13.547], [-1.452, 1.385, 14.387], [-6.717, 1.338, 14.395], [-11.967, 1.339, 14.37], [-17.219, 1.362, 14.398], [-4.076, 0.84, 14.405], [-9.349, 0.861, 14.371], [-14.588, 0.849, 14.392], [-19.843, 0.813, 14.384], [-22.909, 4.358, 17.192], [-40.376, 6.656, 17.214], [-29.872, 4.374, 17.312], [-26.391, 6.642, 17.256], [-36.893, 4.382, 17.266], [-33.4, 6.658, 17.307], [-21.786, 6.569, 18.744], [-39.3, 4.448, 18.804], [-28.754, 6.582, 18.864], [-25.265, 4.432, 18.803], [-35.804, 6.591, 18.852], [-32.277, 4.448, 18.865], [-24.288, 6.612, 21.367], [-20.787, 4.413, 21.367], [-31.288, 6.612, 21.367], [-27.788, 4.413, 21.367], [-38.289, 6.612, 21.367], [-34.789, 4.413, 21.367], [-23.121, 4.413, 22.877], [-40.623, 6.612, 22.877], [-30.122, 4.413, 22.877], [-26.621, 6.612, 22.877], [-37.122, 4.413, 22.877], [-33.622, 6.612, 22.877], [-21.954, 6.612, 25.148], [-39.456, 4.413, 25.148], [-28.955, 6.612, 25.148], [-25.455, 4.413, 25.148], [-35.956, 6.612, 25.148], [-32.455, 4.413, 25.148], [-24.288, 6.612, 26.659], [-20.787, 4.413, 26.659], [-31.288, 6.612, 26.659], [-27.788, 4.413, 26.659], [-38.289, 6.612, 26.659], [-34.789, 4.413, 26.659]]}, "run_times": ["search of a film's placings with PET-MAD (132 atoms): 103 s on 16 vCPUs (AMD EPYC).", "r²SCAN+rVV10 relaxation of a slab, 5 runs (36 to 132 atoms): 74 to 283 s each on 16 vCPUs (AMD EPYC, Intel Xeon).", "r²SCAN+rVV10 levels of a slab (132 atoms): 72 s on 16 vCPUs (AMD EPYC)."]}